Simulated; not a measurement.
{"material": "amorphous SiO₂/largely crystalline HfO₂ with an oxide layer of 75% Zr and 25% Pr", "family": "dipole layers between amorphous silica and largely crystalline hafnia", "design": {"dopant": "Pr", "codopant": "Zr", "share": 75}, "added_cations_1e14_per_cm2": {"Pr": 1.81, "Zr": 5.44}, "method": "Learned potentials made this structure. NEP89 quenched the two films, and PET-MAD relaxed them, and then, with every mass set to 25 u, melted the middle of the stack at 5000 K, held it at 3200 K for 4.5 ps, cooled it to 1400 K in 9 ps and then to 100 K, and relaxed it. r²SCAN in our DFT code at 500 eV (PAW, Γ point, dipole correction) then relaxed it for up to 12 steps, towards 0.12 eV/Å. Atoms tagged 0 stayed where the potentials put them, and those tagged 2 moved as one body. The undoped stacks' and crystalline oxides' values were calculated beforehand in our DFT code, with the same PAW files. A threshold shift is the vacuum step of a blank, which is the same stack with a layer of HfO₂, less this stack's. The learned potential is poor for open 4f shells, so it melted La in place of Pr, and only the DFT relaxation tells the two apart. There Pr is trivalent, with its 4f electrons held in the core, so their levels are left out of the gap.", "check_against_measurements": "This method missed its check: for six elements, differences between mean shifts were 0.32 V off, where 0.25 was allowed and predicting no change gives 0.44. That supports a large change's direction, and not its size. The other quantities are unchecked. No measured shift was compared for Pr. No measured shift was compared for Zr.", "limits": "There is no silicon channel, gate metal or fixed charge, and the layer was put at the interface by hand. The potentials have no explicit long-range electrostatics. PET-MAD's energies favour large dipoles more than r²SCAN's do, so it probably exaggerates differences between layers. The slab's free faces can set its gap. The melt's height is fixed by an assumed volume for each oxide, which the added thickness mostly repeats.", "note": "This is one small glass. Its step scatters from glass to glass by 0.6 to 1.2 V, depending on the layer, so only the mean of many is a prediction. A state's shares are as our DFT code divides it among the atoms, and another division would give other shares.", "caution": "Some of these results are doubtful; see the notes after them.", "zero_of_the_shifts": "The blank only adds HfO₂ to HfO₂, which should shift nothing, yet its vacuum step lies 0.26 ± 0.05 V from that of the stack with no layer, for an unknown cause. So the zero of these shifts is unsure by about that much, and those from the blank were mostly more negative than the measured ones.", "threshold_shift_of_all_cells_V": {"mean": -0.261, "standard_error": 0.068, "cells": 128, "mean_from_the_stack_with_no_layer": 0.004}, "r2SCAN": {"vacuum_step_hafnia_less_silica_eV": -1.048, "slab_gap_eV": 4.302, "highest_filled_state_shares": {"O": 0.94, "Si": 0.0, "Hf": 0.06, "Zr": 0.0, "Pr": 0.0}, "lowest_empty_state_shares": {"O": 0.38, "Si": 0.01, "Hf": 0.18, "Zr": 0.41, "Pr": 0.01}, "threshold_shift_V": -0.578, "largest_force_left_eV_per_angstrom": 0.189, "dopants": {"Pr": {"effective_coordination_number": 6.47, "oxygen_bond_angstrom": 2.431, "share_of_its_oxygens_on_Si": 0.33, "share_of_its_oxygens_on_Hf": 0.42}, "Zr": {"effective_coordination_number": 5.51, "oxygen_bond_angstrom": 2.086, "share_of_its_oxygens_on_Si": 0.3, "share_of_its_oxygens_on_Hf": 0.59}}, "Si_O_Si_bridges": 44, "oxygens_on_one_Si": 8, "O_O_bonds": 0}, "structure_from_the_learned_potentials": {"cell_angstrom": [10.5, 10.5, 29.0], "elements": "O Si O O O O O O O O O O O Si Si Si O O Si Si O O O O Si Si O Si Si O Si O Si O O O O Si O Si Si O O O Si O O O O O Si O O O O O O O Si O Si O Si O O Si Si Si Si O O O O Hf O O O Hf O O O Hf O O Hf O O Hf Hf O O Hf O O O O Hf O O O O Hf Hf O Hf O Hf Hf O Hf O O O Hf O O Hf O O Hf O O O Hf Hf O Hf O O O O Hf Hf O O Hf O O O O O Hf O O O O O O O O O O Zr Zr Zr Pr Zr O Zr Zr O O Pr O O O O", "tags": "10011000111011110011001000001110011011000111110101101001111000011100110012112122211122112221111112212122222121121222112122112111221221122111222111111111111111111111111", "positions_angstrom": [[0.148, 9.257, 14.512], [8.002, 7.991, 5.984], [7.133, 3.147, 7.355], [7.792, 6.616, 9.448], [2.496, 6.06, 11.038], [8.863, 3.274, 5.447], [6.727, 7.056, 5.597], [1.797, 2.548, 8.434], [1.491, 5.192, 13.472], [3.903, 5.895, 13.245], [6.408, 5.272, 12.7], [3.029, 1.208, 6.52], [9.055, 8.736, 12.618], [5.532, 9.208, 11.875], [1.805, 0.576, 11.166], [5.445, 6.402, 13.425], [7.755, 9.486, 5.322], [6.931, 1.698, 5.098], [6.327, 3.997, 11.691], [1.561, 9.217, 13.667], [6.109, 5.636, 7.73], [7.339, 0.576, 7.458], [0.707, 0.812, 9.971], [2.779, 5.827, 8.336], [5.842, 5.8, 6.143], [6.678, 1.872, 8.225], [9.803, 2.257, 7.903], [6.895, 0.259, 5.9], [3.739, 9.383, 9.562], [2.054, 7.686, 13.315], [2.418, 6.212, 12.652], [10.271, 7.116, 8.115], [10.006, 3.238, 6.584], [2.555, 9.948, 14.712], [5.096, 3.047, 12.052], [5.298, 10.439, 5.902], [6.483, 4.482, 10.159], [8.486, 2.108, 10.809], [10.113, 4.796, 7.03], [2.876, 5.554, 6.736], [8.895, 7.682, 8.773], [7.294, 1.92, 9.713], [7.728, 3.044, 12.002], [5.039, 8.936, 10.367], [9.113, 8.663, 14.25], [3.082, 0.147, 10.272], [8.03, 8.326, 7.568], [2.197, 1.845, 12.078], [1.516, 6.285, 6.151], [5.654, 7.814, 12.685], [8.565, 9.579, 11.334], [4.183, 9.732, 8.068], [6.994, 9.772, 11.571], [0.881, 2.665, 5.935], [4.234, 6.1, 6.012], [9.08, 8.798, 9.975], [5.573, 6.565, 15.015], [2.771, 8.098, 9.52], [3.267, 6.567, 9.685], [3.01, 3.944, 6.542], [10.464, 6.344, 6.691], [6.355, 4.455, 5.328], [4.367, 0.51, 7.105], [9.845, 2.896, 10.305], [1.338, 9.904, 12.202], [6.342, 5.86, 9.3], [2.219, 2.569, 6.854], [7.271, 3.165, 5.742], [0.344, 2.158, 9.161], [4.891, 6.414, 9.844], [9.401, 7.14, 5.685], [5.075, 1.674, 8.008], [0.592, 4.428, 16.382], [9.303, 10.088, 23.474], [7.724, 9.97, 19.765], [0.593, 1.864, 20.17], [5.803, 8.624, 22.081], [9.072, 6.047, 19.789], [2.303, 0.847, 21.894], [2.304, 3.372, 22.082], [7.553, 0.881, 23.85], [0.524, 8.252, 18.144], [5.799, 4.066, 18.378], [0.629, 7.218, 16.353], [7.552, 7.505, 22.37], [4.051, 6.132, 23.842], [9.376, 7.026, 18.072], [5.886, 0.862, 16.345], [2.303, 10.089, 23.475], [4.054, 8.94, 23.902], [9.301, 0.841, 21.891], [6.1, 0.512, 19.873], [7.623, 2.043, 20.299], [7.502, 4.713, 20.044], [5.445, 6.867, 18.039], [7.462, 7.192, 20.273], [7.718, 3.265, 18.633], [4.053, 0.882, 23.845], [2.303, 8.622, 22.083], [0.701, 1.66, 16.189], [5.804, 6.098, 21.889], [2.468, 6.028, 19.815], [4.053, 2.257, 22.375], [9.303, 3.367, 22.086], [5.803, 4.841, 23.471], [7.55, 3.691, 23.901], [4.051, 7.508, 22.372], [0.524, 3.11, 17.999], [7.552, 8.939, 23.897], [4.164, 8.522, 18.313], [3.994, 2.006, 20.16], [0.554, 3.688, 23.901], [5.784, 1.36, 14.39], [5.804, 10.09, 23.474], [9.304, 8.618, 22.082], [0.55, 6.13, 23.85], [9.492, 0.431, 19.674], [4.081, 4.786, 20.024], [9.306, 6.091, 21.89], [3.832, 3.336, 18.533], [2.297, 6.096, 21.892], [4.053, 3.691, 23.9], [3.849, 4.67, 16.862], [2.321, 0.552, 19.747], [0.552, 7.502, 22.376], [9.663, 4.257, 18.926], [5.824, 5.871, 19.79], [4.083, 7.336, 20.233], [0.554, 8.938, 23.902], [7.552, 6.132, 23.842], [5.156, 9.621, 16.949], [2.302, 4.84, 23.474], [7.552, 2.254, 22.376], [1.958, 4.337, 18.83], [4.244, 1.82, 16.883], [0.553, 2.253, 22.375], [5.803, 3.374, 22.08], [4.284, 9.973, 19.704], [8.228, 9.709, 15.118], [9.396, 1.629, 14.188], [5.806, 0.848, 21.893], [9.303, 4.839, 23.474], [0.551, 0.879, 23.846], [2.212, 1.89, 18.193], [8.888, 7.161, 14.768], [2.512, 7.22, 18.143], [6.397, 1.541, 18.217], [9.052, 4.301, 14.681], [0.56, 6.978, 20.077], [9.325, 1.835, 18.123], [7.747, 1.822, 16.149], [9.878, 9.853, 17.658], [4.173, 1.635, 13.173], [5.84, 5.231, 16.523], [9.368, 0.623, 16.066], [0.727, 3.003, 14.001], [7.716, 2.899, 14.366], [4.546, 10.262, 12.567], [2.568, 0.818, 16.272], [9.448, 5.834, 16.153], [8.989, 0.668, 11.336], [6.19, 3.843, 15.209], [2.408, 6.01, 15.776], [7.839, 4.984, 17.136], [2.887, 2.162, 14.642], [2.418, 9.784, 17.825], [0.679, 9.754, 19.848]]}, "structure_after_r2SCAN": {"cell_angstrom": [10.5, 10.5, 29.0], "elements": "O Si O O O O O O O O O O O Si Si Si O O Si Si O O O O Si Si O Si Si O Si O Si O O O O Si O Si Si O O O Si O O O O O Si O O O O O O O Si O Si O Si O O Si Si Si Si O O O O Hf O O O Hf O O O Hf O O Hf O O Hf Hf O O Hf O O O O Hf O O O O Hf Hf O Hf O Hf Hf O Hf O O O Hf O O Hf O O Hf O O O Hf Hf O Hf O O O O Hf Hf O O Hf O O O O O Hf O O O O O O O O O O Zr Zr Zr Pr Zr O Zr Zr O O Pr O O O O", "tags": "10011000111011110011001000001110011011000111110101101001111000011100110012112122211122112221111112212122222121121222112122112111221221122111222111111111111111111111111", "positions_angstrom": [[0.33, 9.161, 14.433], [8.002, 7.991, 5.984], [7.133, 3.147, 7.355], [7.792, 6.669, 9.464], [2.529, 5.829, 10.941], [8.863, 3.274, 5.447], [6.727, 7.056, 5.597], [1.797, 2.548, 8.434], [1.889, 5.036, 13.48], [4.075, 6.179, 13.044], [6.6, 5.5, 12.439], [3.029, 1.208, 6.52], [9.112, 8.753, 12.586], [5.712, 9.21, 11.801], [1.987, 0.647, 11.144], [5.655, 6.491, 13.321], [7.755, 9.486, 5.322], [6.931, 1.698, 5.098], [6.553, 4.1, 11.635], [1.707, 9.089, 13.504], [6.109, 5.636, 7.73], [7.339, 0.576, 7.458], [0.821, 0.857, 9.999], [2.779, 5.827, 8.336], [5.842, 5.8, 6.143], [6.678, 1.872, 8.225], [9.803, 2.257, 7.903], [6.895, 0.259, 5.9], [3.821, 9.311, 9.568], [1.898, 7.606, 12.872], [2.52, 6.148, 12.519], [10.271, 7.116, 8.115], [10.006, 3.238, 6.584], [2.864, 9.541, 14.52], [5.263, 3.231, 11.95], [5.298, 10.439, 5.902], [6.698, 4.444, 10.059], [8.565, 2.12, 10.732], [10.113, 4.796, 7.03], [2.876, 5.554, 6.736], [8.895, 7.682, 8.773], [7.332, 1.887, 9.699], [7.896, 3.078, 11.931], [5.122, 8.814, 10.358], [9.304, 8.527, 14.186], [3.201, 0.096, 10.25], [8.03, 8.326, 7.568], [2.509, 1.921, 11.962], [1.516, 6.285, 6.151], [5.98, 7.982, 12.818], [8.693, 9.604, 11.276], [4.183, 9.732, 8.068], [7.115, 9.818, 11.364], [0.881, 2.665, 5.935], [4.234, 6.1, 6.012], [9.198, 8.806, 9.936], [5.688, 6.316, 14.922], [2.854, 8.027, 9.589], [3.323, 6.48, 9.687], [3.01, 3.944, 6.542], [10.464, 6.344, 6.691], [6.355, 4.455, 5.328], [4.367, 0.51, 7.105], [9.904, 2.93, 10.251], [1.451, 10.042, 12.214], [6.395, 5.837, 9.288], [2.219, 2.569, 6.854], [7.271, 3.165, 5.742], [0.377, 2.154, 9.149], [4.936, 6.303, 9.877], [9.401, 7.14, 5.685], [5.075, 1.674, 8.008], [1.336, 4.046, 16.104], [10.177, 9.599, 23.092], [8.626, 9.416, 19.542], [1.448, 1.388, 19.797], [6.677, 8.135, 21.698], [9.912, 5.525, 19.419], [3.177, 0.358, 21.512], [3.178, 2.884, 21.7], [8.427, 0.392, 23.467], [1.31, 7.818, 17.784], [6.626, 3.469, 17.856], [1.354, 6.921, 15.937], [8.426, 7.017, 21.988], [4.925, 5.643, 23.459], [10.202, 6.544, 17.728], [6.732, 0.282, 15.919], [3.177, 9.6, 23.093], [4.928, 8.451, 23.519], [10.175, 0.353, 21.508], [6.993, -0.071, 19.54], [8.427, 1.552, 19.884], [8.288, 4.225, 19.577], [6.294, 6.443, 17.668], [8.329, 6.697, 19.898], [8.515, 2.723, 18.169], [4.927, 0.393, 23.463], [3.177, 8.134, 21.701], [1.439, 1.247, 15.935], [6.678, 5.61, 21.506], [3.326, 5.554, 19.437], [4.927, 1.768, 21.992], [10.177, 2.878, 21.703], [6.677, 4.352, 23.088], [8.424, 3.203, 23.518], [4.925, 7.019, 21.99], [1.355, 2.682, 17.671], [8.426, 8.451, 23.515], [4.949, 8.048, 17.854], [4.848, 1.497, 19.788], [1.428, 3.2, 23.518], [6.542, 1.184, 14.062], [6.678, 9.602, 23.092], [10.178, 8.13, 21.7], [1.424, 5.641, 23.468], [10.338, -0.063, 19.344], [4.97, 4.312, 19.594], [10.18, 5.602, 21.507], [4.673, 2.832, 18.151], [3.171, 5.607, 21.509], [4.928, 3.202, 23.518], [4.616, 4.192, 16.561], [3.166, 0.071, 19.392], [1.426, 7.013, 21.993], [10.418, 3.746, 18.537], [6.683, 5.428, 19.419], [4.92, 6.86, 19.847], [1.428, 8.45, 23.519], [8.426, 5.644, 23.459], [5.64, 9.14, 16.317], [3.176, 4.351, 23.091], [8.426, 1.766, 21.993], [2.772, 3.851, 18.531], [5.101, 1.301, 16.53], [1.427, 1.765, 21.992], [6.677, 2.885, 21.697], [5.169, 9.463, 19.244], [8.465, 9.568, 15.154], [9.998, 1.336, 14.019], [6.68, 0.359, 21.511], [10.177, 4.35, 23.092], [1.425, 0.39, 23.463], [3.051, 1.422, 17.843], [9.234, 7.001, 14.661], [3.316, 6.745, 17.732], [7.302, 0.745, 17.796], [9.782, 4.082, 14.28], [1.419, 6.485, 19.701], [10.145, 1.355, 17.789], [8.436, 1.765, 15.981], [10.635, 9.417, 17.357], [4.808, 1.654, 13.08], [6.554, 4.85, 16.176], [10.07, 0.363, 15.884], [1.34, 2.745, 13.893], [8.386, 2.682, 14.155], [4.743, 10.287, 12.468], [3.362, 0.346, 16.022], [10.18, 5.549, 15.754], [9.092, 0.7, 11.297], [6.808, 3.825, 14.531], [3.19, 5.603, 15.498], [8.582, 4.624, 16.687], [3.544, 1.902, 14.529], [3.153, 9.324, 17.54], [1.507, 9.273, 19.544]]}, "notes_on_the_results": {"known_limit": "Where our DFT code holds a lanthanide's 4f shell in the core, it uses pslibrary's PAW files with an added f projector. That projector was set by agreement with VASP, so a repeat in VASP isn't wholly independent. "}, "run_times": ["melt and quench of 2 cells with the learned potential PET-MAD, 64 runs (167 atoms): 2,138 to 7,939 s each on 4 vCPUs (AMD EPYC, Intel Xeon).", "r²SCAN relaxation in our DFT code, 128 runs (167 atoms): 136 to 1,283 s each on 16 vCPUs (AMD EPYC, Intel Xeon).", "HSE06 single point in our DFT code, 4 runs (167 atoms): 531 to 1,352 s each on 16 vCPUs (AMD EPYC, Intel Xeon)."]}